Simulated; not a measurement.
{"step": "Ta(CH3)2* + H* → Ta(CH3)* + CH4*", "face": "TaSi₂(10-12)", "about": "Part of a network of reactions for the thermal atomic layer deposition of TaSi2 on itself. The slab was cut from the crystal at rev-vdW-DF2's lattice (a = 4.800, c = 6.586 Å), and is 7.6 Å thick, with its lowest 52% of atoms held and Si outermost. In rev-vdW-DF2 it had the lowest surface energy of 24 endings of 6 low-index faces that aren't polar, each in its smallest cell, at chemical potentials midway between those of the film's equilibria with its two neighbouring solids. In rev-vdW-DF2's tests of this slab with Cl, CO and an adatom, a finer k-mesh than the energies' moved an energy of adsorption by up to 0.009 eV (0.6%), a wider cell (where the site was the same) by 0.01 eV (0.7%), and more held layers by 0.06 eV (3.8%), where the percentages are of those energies' mean size.", "method": "Plane-wave PAW DFT in our DFT code. rev-vdW-DF2 made the structures and vibrations, from starts that learned potentials proposed, and r²SCAN+rVV10, optB88-vdW and RPBE are single points on those structures. optB88-vdW is close kin to rev-vdW-DF2, so their agreement shows little, and RPBE has no dispersion, so it binds large fragments too weakly. A star marks what is adsorbed. Each fragment is alone in its cell on a clean face, where a film that grows is crowded and rough. Energies are electronic, with no zero-point energy unless they say so. The slab is Ta27Si60, with its lowest 45 atoms held, in a cell of 1.53 nm² by 25 Å, with a dipole correction. Its k-mesh is 2×2 shifted for structures and 3×3 shifted for energies, which are extrapolated from a Gaussian smearing of 0.2 eV. Each energy had a search for lower electronic states. rev-vdW-DF2's also tested for a magnet, and the other methods have spin only where it found one. Wavenumbers are with the slab held still, so by the reduced mass the stretch of a bond to one of its atoms is too low, by up to about half where that atom is much the lighter. Reactants and products are each at their lowest found, and apart, from runs that aren't among those timed here. Atoms count as bonded within 1.22 times the sum of their covalent radii plus 0.1 Å, and hollows of different stacking aren't told apart.", "search": "The learned potential PET-MAD began 18 scans and 40 guesses with the bonds half made, and refined the lowest, which it also tried at 24 other places. Another learned potential climbed from 32 copies of the lowest tops. DFT tried 4 of the lowest paths, and a lower one may exist. Moves between sites and conformers are taken to be faster than the step. One calculator jumped between all these structures, which is the likely cause of any warning on its trajectory's energy.", "known_errors": ["Against 15 barriers of small molecules on Ru, Rh, Ir and NiAl, derived from measurements (three are those of functionals that match molecular beams, one of them RPBE), the mean absolute error was 0.41 eV (46% of the mean size) in rev-vdW-DF2, 0.50 (55%) in r²SCAN+rVV10, 0.35 (39%) in optB88-vdW and 0.16 (18%) in RPBE. On average rev-vdW-DF2 put the 7 from the gas 0.56 eV (77%) too low, the 5 splittings on the surface 0.29 eV (31%) too low and the 3 recombinations 0.28 eV (22%) too high. In rev-vdW-DF2, 29 differences between them of over 0.2 eV (0.87 on average) were 58% off, and 86% had the right sign. So rev-vdW-DF2 missed our pass mark (0.2 eV and 25%, with differences under 50% off and 85% right in sign). RPBE met it. Trends between faces are barely tested. No measured case had a halogen, a precursor or a large ligand, or was on Mo or a silicide.", "In all 26 whole reactions that were checked against tabulated enthalpies (of metal halides, carbonyls and RuO₄), all four methods put the way from the gaseous precursor to the film too far uphill, by a mean 1.6 to 1.9 eV a molecule (47% to 57% of the mean size). Their spread doesn't show this error, and how it's shared among the steps is unknown.", "A random 162 steps were searched again on PET-MAD alone, about three times as hard and from another seed. In rev-vdW-DF2 its top was over 0.1 eV lower (about 14% of a typical barrier) in 24, and that much higher in 11. Only 10 of the lower ones were converged saddles that lead to the products, and those were at most 0.5 eV lower.", "As a test of the program alone, VASP made r²SCAN+rVV10 single points on the same structures for 1099 steps of smaller fragments without spin. Its barriers differed from our DFT code's by a mean 0.004 eV (0.6% of their mean size), and by at most 0.03."], "outcome": "The top is a saddle that was converged on DFT's forces, with a negative curvature along its mode. DFT relaxations from its two sides gave the structures before and after it. Those could stop at 0.05 eV/Å, so either may be a shelf and no true minimum.", "top_above_the_reactants_eV": {"rev-vdW-DF2": 0.78, "r²SCAN+rVV10": 0.91, "optB88-vdW": 0.77, "RPBE": 0.67, "range": "0.24 eV, 31% of their mean size (0.14 eV without RPBE)"}, "reaction_energy_eV": {"rev-vdW-DF2": -0.29, "r²SCAN+rVV10": -0.2, "optB88-vdW": -0.37, "RPBE": -0.73, "range": "0.53 eV, 133% of their mean size (0.17 eV without RPBE)", "signs": "agree"}, "rates": {"about": "By transition-state theory, at kT/h over the highest in free energy of the top and the two sides, with no tunnelling, diffusion or count of equivalent paths. Where two fragments meet, a constant is per site, and is to be multiplied by both coverages. The adsorbate's atoms vibrate harmonically on a rigid slab, with imaginary modes and those under 50 cm⁻¹ raised to that, which understates the entropy of what is loosely bound.", "°C": [200, 300, 400], "forward": {"rev-vdW-DF2_zero_point_change_to_the_top_eV": 0.02, "rev-vdW-DF2_prefactor_over_the_top_at_300_°C_per_s": "1.4e+13", "log10_rate_constant_per_s": {"rev-vdW-DF2": [4.6, 6.2, 7.2], "r²SCAN+rVV10": [3.3, 5.0, 6.3], "optB88-vdW": [4.7, 6.2, 7.3], "RPBE": [5.8, 7.1, 8.0], "range": [2.5, 2.1, 1.7], "range_without_RPBE": [1.4, 1.2, 1.0]}}, "backward": {"rev-vdW-DF2_zero_point_change_to_the_top_eV": -0.08, "rev-vdW-DF2_prefactor_over_the_top_at_300_°C_per_s": "5.8e+09", "log10_rate_constant_per_s": {"rev-vdW-DF2": [-0.7, 1.0, 2.3], "r²SCAN+rVV10": [-1.1, 0.7, 2.0], "optB88-vdW": [-1.5, 0.4, 1.7], "RPBE": [-4.3, -1.9, -0.2], "range": [3.6, 2.9, 2.5], "range_without_RPBE": [0.8, 0.6, 0.6]}}}, "in_rev-vdW-DF2": {"apart": {"Ta(CH3)2*": "Ta to 5 Si and 2 Ta; C to 1 Ta; H to 1 Ta", "H*": "H to 1 Si and 1 Ta", "Ta(CH3)*": "Ta to 5 Si and 2 Ta", "CH4*": "no bond to the slab"}, "along_the_path": {"before": {"eV_against_the_top_on_the_structures_mesh": -0.53, "parting_Ta1–C2_Å": 2.21, "forming_C2–H10_Å": 2.42, "bonded": "Ta to 4 Si and 2 Ta; H to 1 Ta"}, "top": {"eV_against_the_top_on_the_structures_mesh": 0.0, "parting_Ta1–C2_Å": 2.38, "forming_C2–H10_Å": 1.54, "bonded": "Ta to 5 Si and 2 Ta; H to 1 Ta"}, "after": {"eV_against_the_top_on_the_structures_mesh": -1.07, "parting_Ta1–C2_Å": 4.93, "forming_C2–H10_Å": 1.1, "bonded": "Ta to 5 Si and 2 Ta"}}, "at_the_top": {"bonds_to_the_slab_Å": {"Ta1–Si(s)": [2.58, 2.59, 2.62, 2.83, 3.06], "Ta1–Ta(s)": [2.95, 3.44], "H10–Ta(s)": [2.21]}, "own_bonds_Å": {"Ta1–C2": 2.38, "Ta1–C6": 2.23, "Ta1–H10": 1.85}, "bader_charge_e": 0.39, "bader_charges_e": {"Ta1": 1.3, "C2": -0.3, "C6": -0.44}, "work_function_eV": {"clean": 4.94, "with_it": 4.71}, "d_band_centre_of_the_bonded_atoms_when_clean_eV": 0.62, "largest_move_of_a_slab_atom_Å": 0.33, "wavenumbers_cm-1": "1000i 63 67 85 127 143 150 165 246 257 371 426 495 532 622 770 861 1146 1168 1358 1379 1390 1415 1665 2863 2923 2958 2991 3016 3057", "structure_Å": "Ta1 0.00 0.00 0.98; C2 0.02 1.45 2.87; H3 -0.32 2.49 2.95; H4 1.00 1.35 3.34; H5 -0.72 0.82 3.41; C6 0.75 -1.36 2.58; H7 1.13 -2.36 2.31; H8 -0.17 -1.54 3.19; H9 1.49 -0.90 3.25; H10 0.22 1.79 1.38; Si(s) -0.32 -0.17 -1.61; Ta(s) 0.45 2.35 -0.75; Ta(s) -2.75 -1.14 -0.74; Si(s) 1.52 -1.73 -0.67; Si(s) 2.30 0.59 -0.06; Si(s) -0.89 -2.75 -0.02; Si(s) -2.05 1.26 0.05"}}, "run_times": ["a search for a fragment's poses with the learned potential PET-MAD (96 atoms): 1,900 s on 16 vCPUs (Intel Xeon).", "a search for a step's saddles with the learned potential PET-MAD (97 atoms): 3,082 s on 16 vCPUs (Intel Xeon).", "rev-vdW-DF2 search for a saddle and its ends in our DFT code, with the learned potential PET-MAD choosing the steps, 2 runs (97 atoms): 755 to 1,939 s each on 16 vCPUs (AMD EPYC).", "rev-vdW-DF2 relaxation of a slab in our DFT code (87 atoms): 36 s on 16 vCPUs (AMD EPYC).", "rev-vdW-DF2 single point on a slab in our DFT code, with a search for lower electronic states, 3 runs (87 to 97 atoms): 24 to 466 s each on 16 vCPUs (AMD EPYC).", "r²SCAN+rVV10 single point on a slab in our DFT code, with a search for lower electronic states, 2 runs (87 to 97 atoms): 135 to 223 s each on 16 vCPUs (AMD EPYC).", "optB88-vdW single point on a slab in our DFT code, with a search for lower electronic states, 2 runs (87 to 97 atoms): 43 to 107 s each on 16 vCPUs (AMD EPYC, Intel Xeon).", "RPBE single point on a slab in our DFT code, with a search for lower electronic states, 2 runs (87 to 97 atoms): 48 to 59 s each on 16 vCPUs (AMD EPYC).", "searches for saddles and their ends with a learned potential, and not DFT (97 atoms): 7 s on one shared H100.", "rev-vdW-DF2 force constants of an adsorbate by finite differences in our DFT code, 2 runs (97 atoms): 584 to 707 s each on 16 vCPUs (AMD EPYC)."]}